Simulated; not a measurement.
{"formula": "Pt2Ge", "space_group": "P-62m", "property": "relaxed structure and ground state", "method": {"name": "r²SCAN+D4", "program": "dft", "in_general": "The crystal is relaxed with density functional theory in a plane-wave PAW code, using r²SCAN+D4, with spin. That is r²SCAN, a meta-GGA functional, with the D4 correction for dispersion forces. DFT starts from a learned potential's guess (PET-MAD or PET-OMat) where that lies near the starting structure, and from the starting structure too where the guess goes far. A few collinear magnetic orders are tried wherever a moment survives, and the relaxation keeps the starting symmetry unless such an order lowers it. All this is at 0 K, for perfectly ordered crystals, without zero-point energy, spin–orbit coupling or a Hubbard U. D4 adds an attraction between pairs of atoms, whose strength goes by their elements, their numbers of neighbours and their estimated charges, and a term for triples. For many elements the pairs' strength can change abruptly with the number of neighbours, which put steps of up to 40 meV per atom in the energies of their measured crystals as we scaled the cells. Such steps turned up with Be, Na, Mg, K, Ca, Cr, Mn, Fe, Co, Ni, Rb, Sr, Tc, Ru, Pd, In, Sn, Cs, Ba, Eu, Re, Os, Tl and Pb, though seldom with some of them. Smaller ones, of up to about 7 meV per atom, also turned up with some of the other elements, most often Mo and W."}, "structure": {"cell": {"a": 6.707, "c": 3.543}, "sites": [["Pt", "3f", 0.3795, 0, 0], ["Pt", "3g", 0.7182, 0, 0.5], ["Ge", "1a", 0, 0, 0], ["Ge", "2d", "1/3", "2/3", 0.5]], "relaxed_in": "r²SCAN+D4", "starting_structure": "a calculated one from the Materials Project", "before_relaxation": {"space_group": "P-62m", "cell": {"a": 6.744, "c": 3.541}, "sites": [["Pt", "3f", 0.3782, 0, 0], ["Pt", "3g", 0.7169, 0, 0.5], ["Ge", "1a", 0, 0, 0], ["Ge", "2d", "1/3", "2/3", 0.5]]}}, "values": {"volume_Å3_per_atom": 15.33, "density_g_per_cm3": 16.71, "formation_energy_eV_per_atom": -0.367, "band_gap_eV": 0.0, "magnetic_order": "none"}, "notes_on_the_results": {"notes": ["Relaxed Pt₂Ge: space group P-62m, 9 atoms in the primitive cell, 15.33 Å³ per atom, 16.71 g/cm³", "Neighbours: Pt1 has 5 Ge (1 at 2.55 and 4 at 2.75 Å) and 6 Pt (2 at 2.88 and 4 at 2.89 Å). Pt2 has 4 Ge (2 at 2.43 and 2 at 2.59 Å) and 6 Pt (2 at 2.88 and 4 at 2.89 Å). Ge1 has 9 Pt (3 at 2.55 and 6 at 2.59 Å) [tricapped trigonal prism]. Ge2 has 9 Pt (3 at 2.43 and 6 at 2.75 Å). The shortest Ge–Ge distance is 3.54 Å.", "Formation energy: −0.367 eV per atom, from fcc Pt (space group Fm-3m) and Ge (space group Fd-3m).", "Magnetism: no moments. No lower state came from starting with parallel spins.", "Band gap (r²SCAN+D4): none, so it is a metal. Its electrons could fill whole bands, but these overlap the next by at least 1.48 eV. The density of states at the Fermi level, averaged over about 0.1 eV, is 0.19 per eV per atom."]}, "run_times": {"this_calculation": ["r²SCAN+D4 single point, 5 runs (9 atoms): from 15 s (270 k-points, light settings) to 30 s (896 k-points) on 4 vCPUs (Intel Xeon), summing to 1.8 min.", "r²SCAN+D4 relaxation (9 atoms, 396 k-points, 5 steps): 28 s on 4 vCPUs (Intel Xeon).", "r²SCAN+D4 single point with band energies (9 atoms, 396 k-points, bands at 158 k-points): 10 s on 16 vCPUs (AMD EPYC).", "Together these used 12 vCPU-minutes."]}}